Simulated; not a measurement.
{"formula": "Sr2GaSbO6", "space_group": "I4/m", "property": "point defect", "of": {"defect": "O vacancy", "site": ["O", "4e", 0, 0, 0.2513]}, "method": {"name": "r²SCAN supercell at one k-point, searched from several starting structures in PBEsol, corrected for its size, and set against HSE06's band edges", "program": "VASP 6.6.1, with our DFT code for the band edges and the permittivity, and pydefect 0.10.1 for the correction", "known_error": "Seven anion vacancies' levels were 0.6 eV from measured ones on average; formation energies were 0.5 eV off for Schottky and Frenkel pairs, nearly all in halides, and a like calculation of neutral oxygen vacancies was 0.8 eV off."}, "notes": ["The remaining notes are on the crystal's structure and ground state.", "The gap in r²SCAN is typically 20 to 30% too narrow, by our tests."], "caution": "Some of these results are doubtful; see the notes after them.", "values": {"host_band_gap_eV": 3.23, "stable_charges": [2, 1, 0], "further_charges_may_be_stable": true, "transition_levels": [{"charges": "+2/+1", "above_valence_band_eV": 2.37, "below_conduction_band_eV": 0.87}, {"charges": "+1/0", "above_valence_band_eV": 2.43, "below_conduction_band_eV": 0.81}], "formation_energy_with_fermi_level_at_valence_band_top_eV": {"+2": -3.32, "+1": -0.95, "0": 1.48}, "formation_energy_with_fermi_level_in_mid_gap_eV": -0.08, "growth_for_these_energies": {"favours_the_defect": "most", "chemical_potentials_from_elements_at_0_K_eV": {"O": -2.59}, "in_equilibrium_with": ["solid Sr₃Ga₄O₉ from the Materials Project", "solid Sr₆Sb₂O₁₁ (structure by analogy)", "solid Sr₂Sb₂O₅ (structure by analogy)"]}, "opposite_growth": {"chemical_potentials_from_elements_at_0_K_eV": {"O": -1.1}, "in_equilibrium_with": ["O₂ gas at 1000 K and 1 bar"], "adds_to_formation_energy_eV": 1.49}, "unpaired_electrons": {"+2": 0, "+1": 1, "0": 0}, "capture_of_a_carrier": {"charge_before": 1, "captures": "hole", "zero_phonon_line_eV": 2.37, "relaxation_energy_eV": 1.24, "mean_phonon_energy_meV": 49, "huang_rhys_factor": 25.1, "classical_barrier_to_nonradiative_capture_eV": 0.26, "emission_peak_if_radiative_eV": 1.13, "emission_width_at_300_K_eV": 0.68}}, "structure": {"cell": {"a": 5.535, "c": 7.961}, "sites": [["Sr", "4d", 0, 0.5, 0.25], ["Ga", "2a", 0, 0, 0], ["Sb", "2b", 0, 0, 0.5], ["O", "4e", 0, 0, 0.2513], ["O", "8h", 0.2151, 0.2847, 0]], "relaxed_in": "r²SCAN", "starting_structure": "a calculated one from the Materials Project"}, "ground_state": {"method": "r²SCAN", "program": "our DFT code", "energy_above_hull_meV_per_atom": 0, "magnetic_order": "none"}, "notes_on_the_results": {"notes": ["Charges from +2 to 0 were calculated, in a supercell of 60 atoms whose images lie 9.6 Å apart. There, at one mean-value k-point, away from Γ, VASP relaxed eight defect structures with PBEsol, and then, with r²SCAN, the best at each charge that the defect held. A relaxation stops, often at its first step in the second functional, once it is predicted to gain under 4 meV more in the first or 8 meV in the second, and that gain is counted. One that runs out of steps may have up to 50 meV left. The size correction (after Kumagai and Oba) uses a static permittivity of 17.3 to 17.6 by axis. Of two sites it is on the one that is lowest at a charge of +2, by 0.11 eV in PBEsol. Its other charges were started only there, and on another site its levels may differ.", "Aligned by the mean electrostatic potential, HSE06's valence-band top lies 0.84 eV below r²SCAN's, and its conduction-band bottom 0.22 eV above r²SCAN's, whose gap is 2.18 eV with the supercell's settings. These values leave out spin–orbit coupling, which hardly changes the ground state's gap. Unless it is said below, a deep level stays put while those edges move, so its depth changes by that edge's shift.", "At a charge of +2, its nearest Sb (at first 1.98 Å away) moves about 0.15 Å outwards, and its nearest Ga (at first 2.00 Å away) moves about 0.2 Å outwards. At a charge of +1, with one unpaired electron and 76% of the atoms' spin on one Sb and four O, its nearest Sb (at first 1.98 Å away) moves by under 0.05 Å on average, and its nearest Ga (at first 2.00 Å away) moves about 0.15 Å outwards. At a charge of 0, its nearest Sb (at first 1.98 Å away) moves about 0.15 Å inwards, and its nearest Ga (at first 2.00 Å away) moves about 0.15 Å outwards.", "At a charge of +1 the defect can capture a hole from the valence-band top, which frees 2.37 eV. The atoms then move, by 3.0 amu^½ Å in mass-weighted distance, and give 1.24 eV to phonons, so the emission peaks at 1.13 eV. Of that relaxation, 0.37 eV is the correction for the cell's size, mostly for the ions' polarisation beyond it. The motion and its forces are only those within the cell. By the forces that set off that motion, the phonons' mean energy is 49 meV, and so the Huang–Rhys factor is 25. That makes the band 0.58 eV wide at half its height in the cold, and 0.68 eV at 300 K. The two states' parabolas cross 0.26 eV up, which is the classical barrier to capture without light. Any error in HSE06's gap passes into these energies. Stiff modes rule the phonons' mean energy, so the Huang–Rhys factor is a lower bound. The hole is taken from its band's edge, though by this method it first traps itself in this crystal, by 0.35 eV, which would lower the zero-phonon line by as much. In our tests in GaN, this method's emission peaks were 0.15 to 0.9 eV too low.", "No run was made at a negative charge, since the search stops where PBEsol shows no level of the defect's own for more electrons, so such a state isn't ruled out.", "O₂ is taken as no richer than at 1000 K and 1 bar, and all else is at 0 K. With the Fermi level less than 1.66 eV above the valence-band top its energy is below zero, so it would form until it had pushed the Fermi level back.", "The charge +1 is stable by only 0.03 eV, which is within this method's error, so it may not be stable at all. HSE06 often makes so wide a gap too narrow, by a few tenths of an eV or, in the widest, by over 2 eV, so levels may lie further from one edge or both than is given, and one just inside the true gap may be missed. The edges' error also passes into the formation energies of charged states, and of those with a shallow or localised carrier."]}, "run_times": {"this_property": ["Our DFT code, HSE06 single point with band energies (10 atoms, 4×4×4 k-mesh, bands at 2 k-points): 12 s on 16 vCPUs (AMD EPYC).", "Our DFT code, r²SCAN single point with band energies (10 atoms, 6×6×6 k-mesh, bands at 4 k-points): 12 s on 4 vCPUs (Intel Xeon Platinum 8259CL).", "Our DFT code, r²SCAN DFPT Γ-point phonons, permittivity and Born charges with their ground state (10 atoms, 5×5×5 k-mesh, further k-points of its own for the field's response): 45 s on 4 vCPUs (AMD EPYC 9R45).", "pydefect, finite-size charge corrections, 9 runs: 2 s each on 4 vCPUs, summing to 18 s.", "Its runs, timed or not, include those on the perfect crystal, and any on an element, but not those behind its hull of competing phases."]}}